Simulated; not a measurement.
{"formula": "InAl3Sb4", "space_group": "P-43m", "property": "core-level shift in X-ray photoemission", "of": {"line": "Al 2p", "reference": "aluminium, in space group 225"}, "method": {"name": "r²SCAN without spin–orbit coupling, with a core electron taken out of one atom in a supercell of 32 atoms, and the valence electrons relaxed (ΔSCF). Our own script subtracts the reference crystal's result", "program": "VASP 6.6.1, with our DFT code and pydefect 0.10.1 for a charged supercell's images", "known_error": "In our tests on 31 lines of mostly covalent crystals with a gap and no oxygen or halogen, it missed the measured shifts by 0.3 eV on average, usually too high, and by about 0.9 in diamond, AlN and ZnS, while in ionic oxides most shifts were about 1 eV too high."}, "notes": ["The hole leaves the supercell charged. The screening part includes a correction of +0.19 eV for its periodic images, with the electrons' permittivity of 11.0 that our DFT code gives in r²SCAN.", "Counted from the valence band's top, as the known error's measurements of such crystals are too, a shift tells as much of that top as of the atom's charge. Counted from the Fermi level, as most spectra are, the line would lie higher by up to that top's real distance from the conduction band. The top is r²SCAN's, whose error differs between kinds of state, so a small shift between two crystals with unlike tops may be the functional's.", "If the valence band's top is mainly of the p states of Sb, spin–orbit coupling would raise it, and the shift with it, by tenths of an eV.", "A positive shift is a higher binding energy than the reference's. The initial-state part is from the level's depth in the ground state, and the screening part is positive where the hole is screened less well than in the reference. Satellites, vibrations and surfaces are left out.", "The level's depth is from the crystal's own cell, and the screening part from two runs of the supercell with the same settings, with the hole and without. There the hole's atom is a species of its own, and the others may have softer PAW files.", "The reference was calculated at its measured structure.", "The remaining notes are on the crystal's structure and ground state.", "Without spin–orbit coupling, a narrow gap in r²SCAN+rVV10 of a compound of Sb, Te, Hg or Tl can be too wide as well as too narrow.", "With spin–orbit coupling a gap in r²SCAN+rVV10 is usually too narrow, so it needn't be nearer the real one than the gap without."], "structure": {"cell": {"a": 6.245}, "sites": [["In", "1a", 0, 0, 0], ["Al", "3c", 0, 0.5, 0.5], ["Sb", "4e", 0.2582, 0.2582, 0.2582]], "relaxed_in": "r²SCAN+rVV10", "starting_structure": "an ordered model of a disordered alloy, made by putting other elements into a structure from the Materials Project or the Crystallography Open Database and relaxing it with the learned potential PET-OMat"}, "values": {"binding_energy_from_the_valence_band_top_eV": 72.94, "binding_energy_shift_eV": 0.24, "initial_state_part_eV": -0.12, "screening_part_eV": 0.36, "counted_from": "the valence band's top", "reference_counted_from": "the Fermi level"}, "ground_state": {"method": "r²SCAN+rVV10", "program": "our DFT code", "energy_above_hull_meV_per_atom": 6, "magnetic_order": "none"}, "run_times": {"this_property": ["Our DFT code, r²SCAN DFPT permittivity and Born charges with their ground state (8 atoms, 5×5×5 k-mesh, 7×7×7 k-mesh for the density and further k-points of its own for the field's response): 26 s on 16 vCPUs (AMD EPYC).", "pydefect, image-charge correction: 2 s on 4 vCPUs (Intel Xeon).", "Its runs, timed or not, include those on its reference."]}}